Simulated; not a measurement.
{"formula": "CaLa2Cu9", "space_group": "R-3m", "property": "plasma frequency and Fermi velocity", "method": {"name": "r²SCAN", "program": "The DFT code and BoltzTraP2 26.3.1", "known_error": "In our tests on 28 metals, its plasma frequencies missed the measured ones by 13% in the median and were mostly too high, most of all in the magnets Fe and FeSn, at 1.7 and 2.6 times the measured."}, "notes": ["BoltzTraP2 interpolated the bands from 2128 irreducible k-points. The sums over the Fermi surface are at 300 K, without spin–orbit coupling. The plasma frequency is Drude's, unscreened. All electrons are taken to have one mean free path λ, which isn't calculated. Correlations that make electrons heavier are left out."], "values": {"plasma_frequency_eV": 3.0, "rms_fermi_velocity_1e5_m_per_s": 3.78, "resistivity_times_mean_free_path_1e-16_ohm_m2": 23.0, "lowest_plasma_frequency_eV": 2.47, "highest_plasma_frequency_eV": 3.23, "resistivity_times_mean_free_path_along_best_axis_1e-16_ohm_m2": 19.9, "resistivity_times_mean_free_path_along_worst_axis_1e-16_ohm_m2": 33.2}, "structure": {"cell": {"a": 5.19, "c": 25.388}, "sites": [["Ca", "3a", 0, 0, 0], ["La", "6c", 0, 0, 0.1424], ["Cu", "3b", 0, 0, 0.5], ["Cu", "6c", 0, 0, 0.3315], ["Cu", "18h", 0.1635, 0.8365, 0.4118]], "relaxed_in": "r²SCAN", "starting_structure": "a calculated one from the Alexandria database"}, "ground_state": {"method": "r²SCAN", "program": "dft", "energy_above_hull_meV_per_atom": 53, "magnetic_order": "none"}, "notes_on_the_results": {"notes": ["The plasma frequency is 3.23 eV in the ab plane and 2.47 along c, with a root mean square of 3.00. On their own k-mesh, these sums have 0.40 states per eV and atom at the Fermi level.", "The resistivity times λ is 19.9 × 10⁻¹⁶ Ω m² in the ab plane and 33.2 along c, with a harmonic mean of 23.0."]}, "run_times": {"this_property": ["r²SCAN single point with band energies (12 atoms, 256 k-points, bands at 48 k-points): 37 s on 4 vCPUs (Intel Xeon).", "r²SCAN single point with band energies, 11 runs (12 atoms, 256 k-points): from 22 s (bands at 290 k-points) to 60 s (bands at 320 k-points) on 16 vCPUs (Intel Xeon), summing to 7.0 min.", "BoltzTraP2, band interpolation and Boltzmann transport, 5 runs (12 atoms, 8 bands): from 3 s (48 irreducible k-points) to 27 s (2,128 irreducible k-points) on 4 vCPUs (AMD EPYC), summing to 45 s.", "Together these used 1.9 vCPU-hours."]}}